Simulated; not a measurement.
{"formula": "Cs5USe5", "space_group": "C2/m", "property": "altermagnetism and spin splitting", "method": {"name": "r²SCAN+rVV10", "program": "dft", "known_error": "Its classing of a given order agreed with a second analysis for all 137 antiferromagnets in our tests, so it is as sure as the calculated order and structure."}, "notes": ["The values leave out spin–orbit coupling.", "The remaining notes are on the crystal's structure and ground state.", "A partly filled 5f shell has several states in r²SCAN, and a calculation can end in one that is up to 0.1 eV per atom above the lowest, with another gap and another ranking of the magnetic orders.", "The moments on uranium are the spins alone, without the orbital moment, which opposes the spin and is usually as large or larger. The real moments on uranium, and their order, may be quite different, or they may vanish.", "r²SCAN puts the filled 5f levels of uranium too high and the empty ones too low, so the real gap may be much wider than r²SCAN's.", "With spin–orbit coupling a gap in r²SCAN+rVV10 is usually too narrow, so it needn't be nearer the real one than the gap without.", "r²SCAN+rVV10 can choose the wrong magnetic order, or give one to a crystal that really has none."], "caution": "The crystal's structure or ground state is in some doubt; see the notes after the results.", "structure": {"cell": {"a": 17.779, "b": 5.902, "c": 9.199, "beta": 116.74}, "sites": [["Cs", "2a", 0, 0, 0], ["Cs", "4i", 0.2913, 0, 0.2428], ["Cs", "4i", 0.3433, 0, 0.7364], ["U", "2c", 0, 0, 0.5], ["Se", "2d", 0, 0.5, 0.5], ["Se", "4i", 0.1332, 0, 0.4217], ["Se", "4i", 0.1239, 0, 0.8172]], "relaxed_in": "r²SCAN+rVV10", "starting_structure": "a calculated one from the Alexandria database"}, "values": {"is_altermagnet": false, "largest_spin_moment_within_a_sphere_μB": 1.39}, "ground_state": {"method": "r²SCAN+rVV10", "program": "dft", "energy_above_hull_meV_per_atom": 65, "magnetic_order": "antiferromagnetic"}, "notes_on_the_results": {"notes": ["In the calculated order, spins are opposed in all of the U–U pairs at 5.90 Å. The real crystal's pattern can be another.", "It isn't an altermagnet, since a translation takes one spin's atoms to the other's, which makes the two spins' bands the same at every k-point. None of the orders that were searched is one.", "The remaining notes are on the crystal's structure and ground state.", "The crystal's relaxation moved far from the starting structure.", "The ground state's band edges weren't searched for again with spin–orbit coupling, so its gap with that may be too wide."]}}